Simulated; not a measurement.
{"formula": "CaCoO(AsO4)", "space_group": "P2_12_12_1", "property": "refractive index and optical absorption", "method": {"name": "r²SCAN+U by independent particles, moved to HSE06's gap, without excitons, local fields, phonons or spin–orbit coupling", "program": "dft", "known_error": "We have no test on magnets, and in our tests on 54 other crystals with direct gaps over 1.2 eV, it missed the refractive index measured below the gap by 3% on average."}, "notes": ["Those differ slightly, which adds to the error of any difference between the runs, and can by itself fail a check.", "In a magnet one shift for all transitions is crude, and those within an ion's own shell, which colour many such crystals, are missing.", "The onsets share the error of HSE06's gap. In our tests on 44 magnetic insulators of 3d metals, HSE06 missed the measured gap, mostly an edge of absorption, by 0.7 eV on average, and was usually too wide.", "Coordinates of k are in the reciprocal axes of the conventional cell.", "The remaining notes are on the crystal's structure and ground state.", "In our tests on oxides, the gap in r²SCAN with a U missed measured ones by 0.5 eV on average, and was about as often too wide as too narrow.", "r²SCAN+U can choose the wrong magnetic order, or give one to a crystal that really has none."], "values": {"refractive_index_at_long_wavelengths": 1.96, "electronic_permittivity": 3.86, "refractive_index_at_589_nm": 2.05, "refractive_index_at_589_nm_by_polarisation": {"along a": 2.32, "along b": 1.91, "along c": 1.93}, "birefringence_at_long_wavelengths": 0.293, "birefringence_at_589_nm": 0.415, "abbe_number": 11, "onset_of_direct_absorption_at_1_per_μm_eV": 3.14, "onset_above_band_gap_eV": 0.01, "onset_of_direct_absorption_at_10_per_μm_eV": 3.2, "direct_absorption_at_589_nm_per_μm": 0, "efficiency_of_an_ideal_solar_cell_0.5_μm_thick_by_direct_absorption_percent": 3.0}, "structure": {"cell": {"a": 5.807, "b": 7.59, "c": 8.901}, "sites": [["Ca", "4a", 0.0246, 0.1479, 0.1643], ["Co", "4a", 0.2453, 0.2609, 0.5053], ["As", "4a", 0.0181, 0.6093, 0.6905], ["O", "4a", 0.0065, 0.137, 0.427], ["O", "4a", 0.0105, 0.9324, 0.9267], ["O", "4a", 0.0897, 0.7751, 0.5748], ["O", "4a", 0.2376, 0.1357, 0.7202], ["O", "4a", 0.2526, 0.4126, 0.307]], "relaxed_in": "r²SCAN+U (U = 2.3 eV on Co)", "starting_structure": "a calculated one from the Alexandria database"}, "ground_state": {"method": "r²SCAN+U", "program": "dft", "energy_above_hull_meV_per_atom": 47, "magnetic_order": "antiferromagnetic", "kind_of_order_is_decided_in_this_method": false}, "notes_on_the_results": {"notes": ["Every transition is moved up by 1.47 eV, which makes the least direct gap 3.13 eV, as in HSE06. That is also its band gap.", "The transition across r²SCAN+U's least direct gap, at the zone-boundary point k = (0.5, 0, 0), is weak: its Kane energy 2|p|²/m is 0.35 eV, as a mean over polarisations (0.91 along a, 0.06 along b and 0.10 along c). That is summed over the 2 transitions within about 0.03 eV of the lowest. No transition at that point up to 3.0 eV higher has a mean Kane energy of 1 eV. But absorption is strong just above that gap, so the transition across the least direct gap doesn't describe the edge.", "The polarisations' onsets lie close together: their spread, from where one reaches 1 per μm to where all do, is 0.04 eV.", "Up to 10 eV, the mean ε₂, smoothed by 0.1 eV, has peaks of 4.3 at 3.3 eV, 2.7 at 4.2 eV and 2.6 at 5.9 eV.", "The mean indices, the absorption, its onsets and the efficiency are from n and k averaged over the three principal polarisations, whose permittivities are the eigenvalues of the complex tensor. The electronic permittivity is the mean of those eigenvalues in the static limit, and so needn't be the mean index squared.", "Sunlight (AM1.5G) offers 1.2 mA/cm² above the band gap of 3.13 eV, of which a film 500 nm thick on a mirror, with no reflection at its front, absorbs 1.2. With only the radiative loss of a perfect absorber with that gap, a film's efficiency would be 3.0%.", "The remaining notes are on the crystal's structure and ground state.", "In r²SCAN+U, a start with all its Co switched from high to low spin relaxes to about 374 meV per switched Co above the ground state.", "In r²SCAN+U, a second search of the magnetic orders, which began from 1.8 μB on at least one Co, ends 6.6 meV per atom above the ground state. The balance between spin states depends strongly on the U, so the real crystal may be in another.", "A state with lower spins lies too close for these few starts to rule it out, so the kind of order isn't decided.", "Its competing phases had fewer starts in their searches, so one with Co may have a lower state too, which would raise the energy above the hull."]}, "run_times": {"this_property": ["HSE06 single point with band energies (32 atoms, 24 k-points, bands at 4 k-points, spin-polarised): 6.5 min on 16 vCPUs (Intel Xeon).", "PBEsol+U single point (32 atoms, 8 k-points, spin-polarised): 27 s on 4 vCPUs (Intel Xeon).", "PBEsol+U single point (32 atoms, 8 k-points, spin-polarised): 16 s on 16 vCPUs (Intel Xeon).", "PBEsol+U search for the lowest filling of the orbitals (32 atoms, 8 k-points, spin-polarised, light settings): 5.1 min on 4 vCPUs (Intel Xeon).", "HSE06 single point with band energies (32 atoms, 24 k-points, bands at 4 k-points, spin-polarised): 37 min on 16 vCPUs (Intel Xeon).", "r²SCAN+U single point with independent-particle optics, 2 runs (32 atoms, 120 k-points, spin-polarised): 13 min (1 k-point for the optics, 84 empty bands) and 68 min (128 empty bands, k·p interpolation between the k-points) on 16 vCPUs (Intel Xeon).", "Together these used 34 vCPU-hours."]}}